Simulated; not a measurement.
{"formula": "ZnNiP4O12", "space_group": "C2/c", "property": "surface energy and band edges", "of": {"face": "(1 1 0)", "terminations": ["Zn, with Ni at 0.33 Å and O at 0.88 Å beneath it as cut", "Zn, with O at 0.88 Å beneath it as cut"]}, "method": {"name": "r²SCAN+U (U = 2.4 eV on Ni) on a slab", "program": "dft"}, "notes": ["The cut isn't flat, but goes round some atoms.", "The cut breaks 9.2 Zn–O (2.13 to 2.17 Å) and 4.6 Ni–O (2.01 to 2.08 Å) bonds per nm², for the two new faces together.", "The slab's two sides differ, so its energy and stress are their means, and any pair of numbers is in the order of the terminations.", "With a U, the d or f electrons at a face may have several states, and no other was sought.", "The slab is bare and stoichiometric. A learned potential (PET-OMat) chose its cut.", "The remaining notes are on the crystal's structure and ground state.", "In our tests on oxides of divalent Mn or Ni, the gap in r²SCAN with a U was mostly too narrow, by up to 1.8 eV.", "r²SCAN+U can choose the wrong magnetic order, or give one to a crystal that really has none."], "caution": "Some of these results are doubtful; see the notes after them.", "structure": {"cell": {"a": 11.695, "b": 8.265, "c": 9.898, "beta": 118.53}, "sites": [["Zn", "4e", 0, 0.5514, 0.25], ["Ni", "4c", 0.25, 0.25, 0], ["P", "8f", 0.01, 0.2374, 0.4777], ["P", "8f", 0.1966, 0.0071, 0.6981], ["O", "8f", 0.034, 0.3808, 0.4074], ["O", "8f", 0.0498, 0.2563, 0.9174], ["O", "8f", 0.0749, 0.1093, 0.1536], ["O", "8f", 0.1447, 0.1433, 0.5677], ["O", "8f", 0.2019, 0.4148, 0.8232], ["O", "8f", 0.2344, 0.0749, 0.8508]], "relaxed_in": "r²SCAN+U (U = 2.4 eV on Ni)", "starting_structure": "a calculated one from the Materials Project", "slab": {"atoms": 108, "thickness_A": 19.3, "surface_cell": {"a": 7.16, "b": 9.69, "gamma": 70.1}}}, "values": {"mean_surface_energy_J_per_m2": null, "ionisation_energy_eV": null, "electron_affinity_eV": null}, "ground_state": {"method": "r²SCAN+U", "program": "dft", "energy_above_hull_meV_per_atom": 2, "magnetic_order": "antiferromagnetic"}, "notes_on_the_results": {"notes": ["As cut, the slab has an electric field inside, from a polar cut or from charge that passes between its sides, and it wasn't relaxed. Another termination of this face needn't have one. Such a field tilts a slab's levels, and makes its energy depend on its thickness. So its figures are unreliable, and none is given as a value."], "on_the_method": {"known_error": "None applies, since it gives no value."}}, "run_times": {"this_property": ["The learned potential PET-OMat, first guess at the structure, which DFT may not use (36 atoms): 15 s on 4 vCPUs (AMD EPYC).", "The learned potential PET-OMat, screening and relaxations of candidate slabs, 5 runs: from 1.9 min (at most 96 atoms, 1 face) to 17 min (at most 200 atoms, 10 faces) on 16 vCPUs (AMD EPYC), summing to 36 min.", "r²SCAN+U single point, 21 runs (spin-polarised): from 17 s (36 atoms, 36 k-points) to 3.4 min (108 atoms, 9 k-points, cell with vacuum) on 16 vCPUs (AMD EPYC), summing to 32 min.", "r²SCAN+U single point (108 atoms, 48 k-points, spin-polarised, cell with vacuum): 7.2 min on 32 vCPUs (AMD EPYC).", "r²SCAN+U relaxation in a fixed cell, 8 runs (spin-polarised, cell with vacuum): from 65 s (72 atoms, 4 k-points, 7 steps) to 4.5 min (108 atoms, 9 k-points, 10 steps) on 16 vCPUs (AMD EPYC), summing to 17 min.", "r²SCAN+U single point with band energies, 6 runs (spin-polarised): from 15 s (36 atoms, 16 k-points, bands at 1 k-point) to 5.4 min (108 atoms, 9 k-points, bands at 17 k-points, cell with vacuum) on 16 vCPUs (AMD EPYC), summing to 19 min.", "HSE06 single point with band energies (36 atoms, 16 k-points, bands at 1 k-point, spin-polarised): 71 s on 16 vCPUs (AMD EPYC).", "HSE06 single point, 4 runs (72 atoms, 4 k-points, spin-polarised, cell with vacuum): 2.7 to 4.6 min each on 16 vCPUs (AMD EPYC), summing to 15 min.", "Together these used 36 vCPU-hours.", "These runs were for 5 cuts of its faces together."]}}